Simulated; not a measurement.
{"formula": "CaBe2(PO4)2", "space_group": "P2_1/c", "property": "spin–orbit splittings at the band edges", "method": {"name": "r²SCAN with spin–orbit coupling", "program": "dft", "known_error": "In our tests on 11 semiconductors with no atom heavier than tellurium, r²SCAN's split-off energies were typically 5% under the measured ones (in Carrier and Wei, arXiv:cond-mat/0403409), while its gaps are usually too narrow, and its spin splittings have had only one test against measurement (Sakano et al., arXiv:1205.3005)."}, "notes": ["The bands, and so the gap, were made self-consistent with spin–orbit coupling, with no atom moved.", "The crystal has an inversion, which with time reversal keeps every level twofold, so no band's spins are split.", "The remaining notes are on the crystal's structure and ground state.", "The gap in r²SCAN is typically 20 to 30% too narrow, by our tests."], "structure": {"cell": {"a": 7.798, "b": 8.796, "c": 8.296, "beta": 90.42}, "sites": [["Ca", "4e", 0.244, 0.086, 0.3856], ["Be", "4e", 0.0698, 0.0781, 0.7667], ["Be", "4e", 0.4292, 0.6946, 0.4447], ["P", "4e", 0.0609, 0.6974, 0.4412], ["P", "4e", 0.4395, 0.0822, 0.7619], ["O", "4e", 0.0031, 0.0887, 0.1926], ["O", "4e", 0.0569, 0.637, 0.8779], ["O", "4e", 0.0688, 0.1902, 0.92], ["O", "4e", 0.2392, 0.6541, 0.4987], ["O", "4e", 0.2589, 0.079, 0.6838], ["O", "4e", 0.4359, 0.193, 0.9039], ["O", "4e", 0.4364, 0.633, 0.8717], ["O", "4e", 0.4951, 0.0746, 0.188]], "relaxed_in": "r²SCAN", "starting_structure": "a measured one from the Crystallography Open Database"}, "values": {"r²SCAN_gap_without_the_coupling_eV": 6.68, "r²SCAN_gap_with_the_coupling_eV": 6.68, "valence_top_at": "Γ", "conduction_bottom_at": "Γ", "valence_spin_splitting_meV": 0, "valence_spin_splitting_coefficient_α_eV_Å": 0, "conduction_spin_splitting_meV": 0, "conduction_spin_splitting_coefficient_α_eV_Å": 0}, "ground_state": {"method": "r²SCAN", "program": "dft", "energy_above_hull_meV_per_atom": 0, "magnetic_order": "none"}, "notes_on_the_results": {"notes": ["Without the coupling, neither edge is a threefold level that lies clear of the other bands, so no split-off energy is given."]}, "run_times": {"this_property": ["r²SCAN+SOC single point with band energies (52 atoms, 3×3×3 k-mesh, with a search for the band edges over many further k-points): 43 s on 16 vCPUs (AMD EPYC)."]}}